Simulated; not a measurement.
{"formula": "LaNbO4", "space_group": "I4_1/a", "property": "point defect", "of": {"defect": "La on Nb's site"}, "method": {"name": "HSE06 supercell at one k-point, with the atoms held where r²SCAN left them after a search in PBEsol, and corrected for its size", "program": "VASP 6.6.1, with our DFT code for the band gap and the permittivities, and pydefect 0.10.1 for the correction", "known_error": "This sort of defect wasn't checked systematically, but donors' levels deeper than 0.1 eV were 0.3 eV from measured ones on average, and anion vacancies' 0.5 eV."}, "notes": ["Charges from +2 to −2 were calculated, in a supercell of 60 atoms whose images lie 10.3 Å apart. There, at one mean-value k-point, away from Γ, VASP relaxed 13 defect structures with PBEsol, and then, with r²SCAN, the best at each charge that the defect held. A relaxation stops, often at its first step in the second functional, once it is predicted to gain under 4 meV more in the first or 8 meV in the second, and that gain is counted. One that runs out of steps may have up to 50 meV left. The size correction (after Kumagai and Oba) uses a static permittivity of 13.6 to 18.4 by axis.", "Where La has a partly filled d or f shell, its levels are less sure, since its structures and spins are r²SCAN's, and a hybrid too can misplace such a shell.", "This La has no valence electron left to give once the defect's charge is −2, so at 0 the further holes are on the host's atoms, some of which may have formed a new bond. Only the nearest neighbours are listed, so longer bonds may be left out.", "In such a compound of Nb, HSE06's gap may be too wide as well as too narrow, and the levels' depths err with it.", "The remaining notes are on the crystal's structure and ground state.", "In a wide-gap oxide of Ti, V, Nb, Ta, Mo or W, the gap in r²SCAN is typically 0 to 15% below the measured edge of absorption, by our tests."], "caution": "Some of these results are doubtful; see the notes after them.", "values": {"host_band_gap_eV": 5.78, "stable_charges": null, "transition_levels": [{"charges": "+1/0", "above_valence_band_eV": null, "below_conduction_band_eV": null}, {"charges": "0/-2", "above_valence_band_eV": 1.43, "below_conduction_band_eV": 4.34}]}, "structure": {"origin_choice": 2, "cell": {"a": 5.406, "c": 11.625}, "sites": [["La", "4a", 0, 0.25, 0.125], ["Nb", "4b", 0, 0.25, 0.625], ["O", "16f", 0.1609, 0.0067, 0.7109]], "relaxed_in": "r²SCAN", "starting_structure": "a calculated one from the Materials Project"}, "ground_state": {"method": "r²SCAN", "program": "our DFT code", "energy_above_hull_meV_per_atom": 0, "magnetic_order": "none"}, "notes_on_the_results": {"notes": ["VASP then ran HSE06 on four of the defect's structures and on the perfect cell, with the atoms held. Those are the states that were stable in r²SCAN or might become so, and the hybrid hasn't tested any other charge. The valence-band top is the perfect cell's highest level, moved by r²SCAN's step from its k-point to the true top, and the gap of 5.8 eV is HSE06's by our DFT code.", "The study in r²SCAN has these doubts. At a charge of +1, but for the move of the valence-band top to HSE06's, holes are bound hardly more deeply than in the perfect crystal, if at all, and may lie on the host. So that charge isn't counted. Whether a charge more positive than 0 is stable isn't known, since that turns on an energy that this method can't give. The hybrid ran only on its structures, so a level beside a charge of +1 isn't settled here either.", "As the Fermi level rises through the gap, the defect's charge seems to go from +1 to 0, then −2. (+1/0) isn't settled, and came out 0.83 eV above the valence-band top and 4.95 eV below the conduction-band bottom. (0/−2) lies 1.43 eV above the valence-band top and 4.34 eV below the conduction-band bottom. It takes more than one electron at once (negative U), and there the charge −1 lies 0.14 eV higher.", "Counting from the valence-band top, the study from r²SCAN's energies, in the same gap, has (+1/0) at 1.04 eV; (0/−1) at 1.30 eV; (−1/−2) at 1.39 eV. Not all of that study's levels are settled.", "At a charge of −2, it has 8 O at 2.31 to 2.74 Å, where Nb had 4 O at 1.87 Å. At a charge of 0, it has 6 O at 2.23 to 2.56 Å, where Nb had 4 O at 1.87 Å, and one O atom has moved 1.6 Å off its site. At a charge of +1, with one unpaired electron and 86% of the atoms' spin on three O, it has 6 O at 2.20 to 2.55 Å, where Nb had 4 O at 1.87 Å, and lies 0.3 Å off the site, and one O atom has moved 1.6 Å off its site.", "At a charge of +1, HSE06 leaves a force of 1.5 eV/Å, net of any in the perfect cell, on an atom, so that state might gain up to some tenths of an eV by relaxing."]}, "run_times": {"this_property": ["Our DFT code, r²SCAN single point (12 atoms, 75 k-points): 7 s on 4 vCPUs (AMD EPYC).", "Our DFT code, HSE06 single point with band energies (12 atoms, 32 k-points, bands at 4 k-points): 38 s on 16 vCPUs (AMD EPYC).", "Our DFT code, r²SCAN single point with band energies (12 atoms, 128 k-points, bands at 4 k-points): 9 s on 4 vCPUs (AMD EPYC).", "Our DFT code, r²SCAN DFPT Γ-point phonons, permittivity and Born charges with their ground state (12 atoms, 75 k-points, further k-points of its own for the field's response): 29 s on 16 vCPUs (AMD EPYC).", "pydefect, finite-size charge corrections, 16 runs: 2 to 4 s each on 4 vCPUs (AMD EPYC), summing to 43 s.", "Its runs, timed or not, include those on the perfect crystal, and the semilocal search for the defect's structures."]}}